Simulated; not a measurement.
{"formula": "Na4Ga3Si3O12Br", "space_group": "P-43n", "property": "elastic stiffness", "method": {"name": "r²SCAN, from the stresses under strains of about 1% with the atoms relaxed, at 0 K", "program": "dft", "known_error": "In our tests of r²SCAN on semiconductors and insulators without moments, the bulk modulus was typically 6% from the measured one (167 crystals), and the shear modulus 4%, mostly too high (57)."}, "notes": ["The constants are the independent ones, in Voigt's notation.", "The first three moduli are a polycrystal's, as Hill's means of Reuss's and Voigt's bounds, and they give the sound speeds and the Debye temperature. The hydrostatic bulk modulus is a single crystal's, in the limit of zero pressure. The minimum conductivity is Cahill's estimate of what vibrations alone would carry in the same solid fully disordered, at high temperature, and isn't the crystal's.", "An elastically stable crystal can still have unstable vibrations.", "The remaining notes are on the crystal's structure and ground state.", "The gap in r²SCAN is typically 20 to 30% too narrow, by our tests."], "structure": {"cell": {"a": 9.001}, "sites": [["Na", "8e", 0.181, 0.181, 0.181], ["Ga", "6c", 0.25, 0.5, 0], ["Si", "6d", 0.25, 0, 0.5], ["O", "24i", 0.0696, 0.365, 0.6518], ["Br", "2a", 0, 0, 0]], "relaxed_in": "r²SCAN", "starting_structure": "a calculated one from the Materials Project"}, "values": {"bulk_modulus_GPa": 60.5, "shear_modulus_GPa": 24.8, "young_modulus_GPa": 65.5, "poisson_ratio": 0.32, "elastically_stable": true, "elastic_constants_GPa": {"C11": 85.4, "C12": 48.0, "C44": 30.0}, "density_g_per_cm3": 2.99, "hydrostatic_bulk_modulus_GPa": 60.5, "bulk_modulus_bounds_GPa": [60.5, 60.5], "shear_modulus_bounds_GPa": [24.2, 25.5], "universal_anisotropy_index": 0.27, "bulk_over_shear_modulus": 2.44, "young_moduli_along_x_y_z_GPa": [50.9, 50.9, 50.9], "linear_compressibilities_along_x_y_z_per_TPa": [5.51, 5.51, 5.51], "longitudinal_sound_speed_km_per_s": 5.59, "transverse_sound_speed_km_per_s": 2.88, "mean_sound_speed_km_per_s": 3.22, "debye_temperature_K": 382, "minimum_lattice_thermal_conductivity_W_per_m_K": 1.0}, "ground_state": {"method": "r²SCAN", "program": "dft", "energy_above_hull_meV_per_atom": 0, "magnetic_order": "none"}, "run_times": {"this_property": ["r²SCAN relaxation in a fixed cell for the elastic constants, 3 runs (46 atoms, 32 k-points): from 15 s (1 step) to 73 s (5 steps) on 16 vCPUs (AMD EPYC), summing to 2.3 min."]}}